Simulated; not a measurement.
{"formula": "Zn2CrV3O8", "space_group": "R-3", "property": "lattice thermal conductivity", "of": {"temperature_K": 600}, "method": {"name": "the phonons' Boltzmann equation with three-phonon, four-phonon and isotope scattering but none by spins, and wave-like tunnelling between branches, on forces from r²SCAN+U", "program": "The DFT code, phono3py 4.13 and FourPhonon 1.3, with our own scripts for the force constants", "known_error": "In our test of r²SCAN near 300 K on 44 crystals that are bonded in three dimensions, it lay typically 13% above single crystals' measured values and 50% above polycrystals', and one in ten was off by a factor of 2. None of those was a metal or a magnet, or held hydrogen."}, "notes": ["The conductivity is a mean over directions, for the perfect lattice as it is at 0 K, whether or not that survives to this temperature.", "The force constants were fitted to the forces in 100 randomly displaced supercells, with Born charges found by perturbation theory with PBEsol+U, on the crystal as relaxed in that, with a U of 2.8 eV on Cr and 2.4 eV on V.", "The forces are those of the ferrimagnetic state that was calculated, at 0 K. Heat that the spins carry is left out, and so is their scattering of phonons. That scattering would lower the lattice's part, above all where the spins are disordered. In our test at 300 K, MnF₂, MnO and MnTe, and NiO and Fe₂O₃ with a U, came out at 0.7 to 1.4 times their measured conductivities, but Cr₂O₃ at 3.4 times.", "The strongest bonds set the cubic forces' share, which says little of a loosely held atom.", "The carriers' medians are weighted by the heat that each mode carries, and that of the free path needn't be the product of the other two. These medians follow whichever modes still carry the heat, so more scattering can raise them.", "Branches are counted from the lowest at each wavevector.", "The phonons' mesh has 729 wavevectors, and a listed mode's share of the heat is that of all its equivalent wavevectors together. The modes nearest Γ also stand for the longer waves that the mesh misses, so their shares, and those of the lowest frequencies, depend on the mesh.", "Tunnelling between branches is in the conductivity, and is left out of the shares of the heat and of the medians.", "The crystal is taken as perfectly ordered, and any mixing of its elements on one kind of site, as in a solid solution, would usually lower the conductivity, and greatly if their masses differ widely.", "An element's sites are numbered in the order in which the structure lists them.", "The heat capacity and the diffusivity too are the vibrations' alone.", "Wavevectors q are in the reciprocal axes of the conventional cell.", "The remaining notes are on the crystal's structure and ground state.", "In our tests on oxides, the gap in r²SCAN with a U missed measured ones by 0.5 eV on average, and was about as often too wide as too narrow.", "r²SCAN+U can choose the wrong magnetic order, or give one to a crystal that really has none.", "With a U, an order of the d orbitals can distort a crystal far more than it really does."], "structure": {"cell": {"a": 5.936, "c": 14.521}, "sites": [["Zn", "6c", 0, 0, 0.3749], ["Cr", "3a", 0, 0, 0], ["V", "9d", 0.5, 0, 0.5], ["O", "6c", 0, 0, 0.2388], ["O", "18f", 0.0279, 0.5061, 0.7517]], "relaxed_in": "r²SCAN+U (U = 1 eV on Cr and 1 eV on V)", "starting_structure": "a guess, made by putting other elements into another crystal's structure, and relaxing or resizing it with learned potentials"}, "values": {"conductivity_W_per_m_K": 11, "conductivity_by_axis_W_per_m_K": {"a": 11, "b": 11, "c": 11}, "isotopically_pure_conductivity_W_per_m_K": 11, "conductivity_in_100_nm_grains_W_per_m_K": 6.7, "frequency_below_which_heat_is_carried_in_100_nm_grains_cm-1": {"50%": 100, "90%": 248}, "percent_of_heat_by_the_lowest_three_branches_in_100_nm_grains": 72, "lattice_thermal_diffusivity_mm2_per_s": 3.0, "isochoric_heat_capacity_MJ_per_m3_K": 3.62, "heat_carriers": {"median_free_path_nm": 53, "median_speed_km_per_s": 3.6, "median_lifetime_ps": 14, "percent_of_heat_capacity_that_carries_half_the_heat": 0.63}, "frequency_below_which_heat_is_carried_cm-1": {"50%": 76, "90%": 221}, "percent_of_heat_by_frequency_cm-1": {"0 to 50": 23, "50 to 100": 44, "100 to 150": 17, "150 to 200": 3, "200 to 250": 7, "250 to 300": 3, "over 300": 3}, "percent_of_heat_by_branch": {"1": 26, "2": 33, "3": 24, "4": 1, "5": 0, "6": 0, "7 to 42": 15}, "modes_that_carry_the_most_heat": [{"branch": 3, "at": "q = (1/9, 0, 0)", "equivalent_wavevectors": 6, "frequency_cm-1": 54, "speed_km_per_s": 7.4, "lifetime_ps": 28, "percent_of_heat": 5.9}, {"branch": 2, "at": "q = (1/9, 0, 0)", "equivalent_wavevectors": 6, "frequency_cm-1": 27, "speed_km_per_s": 3.8, "lifetime_ps": 78, "percent_of_heat": 4.3}, {"branch": 1, "at": "q = (1/9, 0, 0)", "equivalent_wavevectors": 6, "frequency_cm-1": 26, "speed_km_per_s": 3.6, "lifetime_ps": 80, "percent_of_heat": 4.0}, {"branch": 3, "at": "q = (1/9, 0, 1/3)", "equivalent_wavevectors": 6, "frequency_cm-1": 78, "speed_km_per_s": 7.1, "lifetime_ps": 18, "percent_of_heat": 3.1}, {"branch": 2, "at": "q = (0, 1/9, 1/3)", "equivalent_wavevectors": 6, "frequency_cm-1": 42, "speed_km_per_s": 3.8, "lifetime_ps": 56, "percent_of_heat": 2.9}, {"branch": 2, "at": "q = (1/9, 0, 1/3)", "equivalent_wavevectors": 6, "frequency_cm-1": 42, "speed_km_per_s": 3.9, "lifetime_ps": 48, "percent_of_heat": 2.7}, {"branch": 3, "at": "q = (0, 0, 1/3)", "equivalent_wavevectors": 2, "frequency_cm-1": 58, "speed_km_per_s": 7.4, "lifetime_ps": 31, "percent_of_heat": 2.6}, {"branch": 1, "at": "q = (0, 1/9, 1/3)", "equivalent_wavevectors": 6, "frequency_cm-1": 40, "speed_km_per_s": 3.9, "lifetime_ps": 47, "percent_of_heat": 2.5}], "heat_capacity_weighted_anharmonic_linewidth_percent_of_frequency": 2.0, "cubic_forces_at_classical_thermal_displacements_percent_of_harmonic": 23, "four_phonon_percent_of_heat_carrying_phonons_scattering": 7, "tunnelling_percent_of_conductivity": 5}, "ground_state": {"method": "r²SCAN+U", "program": "dft", "energy_above_hull_meV_per_atom": 2, "magnetic_order": "ferrimagnetic"}, "notes_on_the_results": {"notes": ["The conductivity would be 7% higher without four-phonon scattering, and unchanged in the relaxation-time approximation.", "Our own correction for the longest sound waves, which phono3py's mesh samples poorly, gives 14% of the conductivity.", "The grains' walls are taken to scatter every phonon. The conductivity in grains includes 0.50 W/(m K) of tunnelling, which was calculated again with the walls' scattering added to the modes' widths.", "Tunnelling isn't calculated again for the mean values without four-phonon scattering and with one isotope of each element, but is held at 0.50 W/(m K).", "By the fitted force constants, the lowest optical mode at Γ is 167 cm⁻¹, moving the atoms mostly along c, with 51% of its kinetic energy on Zn, 24% on Cr and 16% on O (16% on O2); and the lowest mode of the waves that double the cell, at q = (1/2, 0, 1/2), is 99 cm⁻¹, moving the atoms mostly along c, with 33% of its kinetic energy on V, 29% on Zn, 25% on O (20% on O2) and 13% on Cr. A mode can be low because its atoms are heavy, so these shares needn't show which atom is held most loosely.", "A separate calculation of its harmonic spectrum, by frozen waves, found no imaginary mode at its own wavevectors.", "The remaining notes are on the crystal's structure and ground state.", "The crystal's structure is within 0.1 Å of space group R-3m.", "The crystal's relaxation began in space group R-3m with 14 atoms in the primitive cell, and didn't keep that symmetry."]}, "run_times": {"this_property": ["Drawing of randomly displaced supercells: 2 s on 4 vCPUs (AMD EPYC).", "r²SCAN+U single point, 104 runs (spin-polarised): from 20 s (42 atoms, 12 k-points) to 3.5 min (70 atoms, 12 k-points) on 16 vCPUs (AMD EPYC), summing to 84 min.", "PBEsol+U single point, 4 runs (14 atoms, spin-polarised): from 5 s (50 k-points, light settings) to 13 s (4×4×4 k-mesh) on 4 vCPUs (AMD EPYC), summing to 36 s.", "PBEsol+U search for the lowest filling of the orbitals, 2 runs (14 atoms, 16 k-points, spin-polarised, light settings): 5 to 46 s each on 4 vCPUs (AMD EPYC).", "PBEsol+U relaxation (14 atoms, 4×4×4 k-mesh, spin-polarised, 7 steps): 26 s on 4 vCPUs (AMD EPYC).", "PBEsol+U relaxation (14 atoms, 7×7×7 k-mesh, spin-polarised, 2 steps): 12 s on 16 vCPUs (AMD EPYC).", "PBEsol+U single point with band energies, 3 runs (14 atoms, 7×7×7 k-mesh, spin-polarised): from 8 s (bands at 30 k-points) to 15 s (bands at 83 k-points) on 16 vCPUs (AMD EPYC), summing to 33 s.", "PBEsol+U DFPT permittivity and Born charges with their ground state (14 atoms, 162 k-points, further k-points of its own for the field's response, spin-polarised): 79 s on 16 vCPUs (AMD EPYC).", "phono3py and FourPhonon, phonon Boltzmann transport with three-phonon scattering and randomly sampled four-phonon processes, after a fit of force constants to given forces (14 atoms, 729 three-phonon q-points): 7.2 min on 16 vCPUs (AMD EPYC).", "Together these used 25 vCPU-hours."]}}